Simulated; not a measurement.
{"material": "ZrFe₂ on 3C-SiC(001)", "family": "contacts to silicon carbide", "design": {"semiconductor": "3C-SiC", "face": "(001)", "contact": "ZrFe2"}, "name": "ZrFe₂ on 3C-SiC(001)", "semiconductor": "3C-SiC", "semiconductor_face": "(001)", "contact": "ZrFe2", "contact_structure": "relaxed from COD 1523305", "contact_space_group": "Fd-3m", "spin": "collinear, started from parallel moments", "terminating_element": null, "segregated_element": null, "method": "Periodic cells of alternating semiconductor and contact, each with two interfaces and its own orientation of the contact, which takes the strain. The learned potential PET-MAD chose each cell's endings and arrangement. Our DFT code then relaxed all but the semiconductor's middle in r²SCAN (PAW, 480 eV). A barrier joins r²SCAN's Fermi level to the bulk's HSE06 band edges through the electrostatic potential in that middle, with spin–orbit coupling in the valence edge. It and the interface energy are means of the cell's two interfaces. The interface energy is against the bulk semiconductor and the strained contact, whose strain energy is r²SCAN's, at the chemical potentials given, which are in the middle of any range that is left free, and against the pure element for any added atoms. What any stress in that crystal adds to their difference is taken out. The comparison with measurements doesn't test that strain energy. The interface energy with no reservoir has each cell at the potentials that favour it least, of those that the two crystals allow. A relaxation has settled once its forces are under 0.12 eV/Å and the next step promises under 0.03 eV, or once they are under 0.35 eV/Å and two steps have gained under 0.03 eV.", "check_against_measurements": {"summary": "This method failed its comparison with measurements on such contacts. Against 8 published barriers of cleanly laid or reacted contacts on bare 6H-SiC, it was 0.39 eV off (root mean square), and 0.18 eV too high on average. Seven more, on oxygen-covered 3C-SiC, were 0.71 eV too low. Over all 15, the difference between two contacts was 0.51 eV off, which is worse than the 0.41 eV of predicting none, and had the right sign in only 12 of 23 pairs that differ by 0.2 eV or more. Most compounds, and interface energies, are unchecked. The calculated gaps are 0.11 to 0.14 eV under the measured ones in Hara's thesis (Kyoto University). So these values are this method's, and aren't known to be a real contact's.", "properties": {}}, "notes": ["with one cell, the barrier is that of the arrangement found, and another search could give a different one", "every interface is clean and at 0 K; the search lets the outer 3 to 4 Å of each crystal mix, which for a reactive metal can take up most or all of the contact, as that may be only 11 Å thick", "the search is short and can miss the lowest arrangement, and the barriers have no image lowering or band bending", "the k-mesh is shifted to leave out the zone's centre, so states at a band's very edge aren't sampled; a negative barrier means that the Fermi level lies in the band, and its size is rough", "VASP supplied the band edges' small steps from the k-mesh to the true extrema, and the spin–orbit shift"], "electron_barrier_eV": 0.54, "hole_barrier_eV": 1.68, "hse06_band_gap_eV": 2.22, "interface_energy_J_per_m2": 1.94, "interface_energy_with_no_reservoir_J_per_m2": 2.15, "values_are": "means over the cells", "cells_without_a_result": 0, "barrier_standard_error_eV": 0.27, "barrier_standard_error_is": "from the 0.27 eV by which such a contact's cells usually scatter", "chemical_potentials_against_the_elements_eV": {"Si": -0.36, "C": -0.36, "Zr": -0.31, "Fe": -0.15}, "cells": [{"contact_face": "(100)", "contact_strains_percent": [-3.0, -3.0], "area_angstrom2": 47.4, "formula": "C45Fe31Si48Zr16", "electron_barrier_eV": 0.54, "hole_barrier_eV": 1.68, "interface_energy_J_per_m2": 1.94, "rough_electron_barriers_at_the_semiconductors_upper_and_lower_faces_from_the_field_in_its_middle_eV": [0.32, 0.76], "k_mesh": [4, 4, 1], "largest_force_eV_per_angstrom": 0.203, "relaxation_settled": true, "thickest_mixed_layer_angstrom": 0.0, "contact_atoms": 47, "contact_atoms_over_3.6_angstrom_from_the_semiconductors": 28, "structure_from_the_learned_potential": {"lattice_angstrom": [[3.079, 6.157, 0.0], [-6.157, 3.079, 0.0], [3.418, 0.323, 33.73]], "species": ["Fe", "Fe", "Fe", "Fe", "Zr", "Zr", "Fe", "Fe", "Fe", "Fe", "Zr", "Zr", "Si", "Fe", "Si", "Si", "Si", "C", "C", "C", "C", "C", "Si", "Si", "Si", "Si", "Si", "C", "C", "C", "C", "C", "Si", "Si", "Si", "Si", "Si", "C", "C", "C", "C", "C", "Si", "Si", "Si", "Si", "Si", "C", "C", "C", "C", "C", "Si", "Si", "Si", "Si", "Si", "C", "C", "C", "C", "C", "Si", "Si", "Si", "Si", "Si", "C", "C", "C", "C", "C", "Si", "Si", "Si", "Si", "Si", "C", "C", "C", "C", "C", "Si", "Si", "Si", "Si", "Si", "C", "C", "C", "C", "C", "Si", "Si", "Si", "Si", "Si", "C", "C", "C", "C", "C", "Si", "Si", "Si", "Si", "Fe", "Fe", "Zr", "Zr", "Fe", "Fe", "Fe", "Fe", "Zr", "Zr", "Fe", "Fe", "Fe", "Fe", "Zr", "Zr", "Fe", "Fe", "Fe", "Fe", "Zr", "Zr", "Fe", "Fe", "Fe", "Fe", "Zr", "Zr", "Fe", "Fe", "Fe", "Fe", "Zr", "Zr"], "cartesian_positions_angstrom": [[-3.023, 7.7, -13.972], [-0.795, 0.868, -13.97], [-2.269, 5.463, -13.923], [-1.528, 3.097, -13.897], [-0.343, 7.384, -13.168], [1.072, 2.715, -13.129], [1.547, 5.393, -12.467], [-5.42, 3.198, -12.364], [-0.663, 4.672, -12.346], [-3.016, 3.985, -12.092], [-2.716, 6.562, -11.378], [-1.236, 1.691, -11.002], [-3.974, 2.292, -10.751], [-0.155, 6.335, -10.643], [-4.589, 4.576, -10.456], [1.28, 4.671, -10.344], [-1.578, 4.419, -10.272], [-4.608, 6.165, -9.345], [-1.599, 6.052, -9.278], [1.484, 6.17, -9.263], [-4.571, 3.154, -9.2], [-1.509, 3.004, -9.154], [3.053, 6.168, -8.241], [-3.076, 6.175, -8.189], [-0.025, 6.17, -8.165], [0.012, 3.057, -8.156], [-3.045, 3.078, -8.124], [-3.087, 7.712, -7.112], [0.013, 1.523, -7.085], [0.01, 4.613, -7.08], [-3.077, 4.644, -7.068], [-0.019, 7.693, -7.06], [1.543, 4.623, -5.996], [-1.536, 1.533, -5.992], [-1.553, 7.702, -5.99], [-1.535, 4.625, -5.99], [-4.615, 4.618, -5.987], [-4.62, 3.081, -4.897], [1.538, 3.083, -4.9], [1.543, 6.156, -4.898], [-1.54, 3.079, -4.904], [-1.541, 6.162, -4.897], [0.0, 6.157, -3.81], [-3.079, 3.079, -3.81], [-3.079, 6.157, -3.81], [0.0, 0.0, -3.81], [0.0, 3.079, -3.81], [-3.079, 1.539, -2.721], [-3.079, 4.618, -2.721], [-3.079, 7.696, -2.721], [0.0, 1.539, -2.721], [0.0, 4.618, -2.721], [1.539, 4.618, -1.633], [-1.539, 1.539, -1.633], [-1.539, 4.618, -1.633], [-1.539, 7.696, -1.633], [-4.618, 4.618, -1.633], [1.539, 6.157, -0.544], [-1.539, 3.079, -0.544], [-1.539, 6.157, -0.544], [-4.618, 3.079, -0.544], [1.539, 3.079, -0.544], [-3.079, 6.157, 0.544], [0.0, 0.0, 0.544], [0.0, 3.079, 0.544], [0.0, 6.157, 0.544], [-3.079, 3.079, 0.544], [-3.079, 7.696, 1.633], [0.0, 1.539, 1.633], [0.0, 4.618, 1.633], [-3.079, 1.539, 1.633], [-3.079, 4.618, 1.633], [-1.539, 4.618, 2.721], [-1.539, 7.696, 2.721], [-4.618, 4.618, 2.721], [1.539, 4.618, 2.721], [-1.539, 1.539, 2.721], [-1.539, 6.157, 3.81], [-4.618, 3.079, 3.81], [1.539, 3.079, 3.81], [1.539, 6.157, 3.81], [-1.539, 3.079, 3.81], [0.007, 3.073, 4.895], [0.003, 6.162, 4.899], [-3.078, 3.076, 4.893], [-3.081, 6.148, 4.9], [-0.006, 0.001, 4.894], [-3.088, 7.69, 5.985], [0.011, 4.62, 5.985], [-0.0, 1.536, 5.99], [-3.067, 1.548, 5.998], [-3.091, 4.604, 5.999], [-1.547, 7.726, 7.051], [-1.53, 4.581, 7.051], [1.54, 4.614, 7.084], [-4.63, 4.564, 7.095], [-1.528, 1.586, 7.096], [-1.541, 6.154, 8.083], [1.462, 3.055, 8.164], [1.617, 6.173, 8.165], [-4.603, 3.065, 8.204], [-1.553, 3.085, 8.202], [-3.216, 5.782, 9.2], [0.14, 6.522, 9.206], [-0.105, 2.805, 9.359], [0.107, 0.266, 9.362], [-1.233, 4.773, 9.521], [-1.843, 7.531, 9.524], [-3.08, 3.077, 10.05], [1.541, 4.612, 10.397], [-5.094, 4.961, 11.245], [-1.081, 1.184, 11.253], [-2.697, 5.802, 11.381], [-0.392, 6.506, 11.383], [-0.832, 3.842, 12.068], [-2.247, 8.467, 12.07], [-3.467, 4.186, 12.893], [-2.694, 1.965, 12.893], [-4.262, 6.562, 12.928], [1.181, 5.743, 12.93], [-0.003, 1.534, 13.8], [-1.541, 6.152, 13.823], [-1.93, 3.461, 14.668], [-3.458, 8.07, 14.657], [0.368, 4.231, 14.657], [-4.235, 2.686, 14.673], [-3.859, 5.38, 15.484], [0.77, 6.921, 15.485], [-0.395, 2.693, 16.354], [-1.93, 7.303, 16.346], [-1.164, 4.994, 16.363], [-5.776, 3.462, 16.339], [1.516, 4.608, 17.204], [-3.063, 3.073, 17.215], [-0.393, 6.528, 18.047], [-5.014, 5.003, 18.006], [-1.164, 1.146, 18.016], [-2.711, 5.766, 18.032], [-2.331, 8.444, 18.84], [-0.755, 3.874, 18.949]]}, "structure_relaxed_in_r2scan": {"lattice_angstrom": [[3.079, 6.157, 0.0], [-6.157, 3.079, 0.0], [3.505, 0.36, 34.595]], "species": ["Fe", "Fe", "Fe", "Fe", "Zr", "Zr", "Fe", "Fe", "Fe", "Fe", "Zr", "Zr", "Si", "Fe", "Si", "Si", "Si", "C", "C", "C", "C", "C", "Si", "Si", "Si", "Si", "Si", "C", "C", "C", "C", "C", "Si", "Si", "Si", "Si", "Si", "C", "C", "C", "C", "C", "Si", "Si", "Si", "Si", "Si", "C", "C", "C", "C", "C", "Si", "Si", "Si", "Si", "Si", "C", "C", "C", "C", "C", "Si", "Si", "Si", "Si", "Si", "C", "C", "C", "C", "C", "Si", "Si", "Si", "Si", "Si", "C", "C", "C", "C", "C", "Si", "Si", "Si", "Si", "Si", "C", "C", "C", "C", "C", "Si", "Si", "Si", "Si", "Si", "C", "C", "C", "C", "C", "Si", "Si", "Si", "Si", "Fe", "Fe", "Zr", "Zr", "Fe", "Fe", "Fe", "Fe", "Zr", "Zr", "Fe", "Fe", "Fe", "Fe", "Zr", "Zr", "Fe", "Fe", "Fe", "Fe", "Zr", "Zr", "Fe", "Fe", "Fe", "Fe", "Zr", "Zr", "Fe", "Fe", "Fe", "Fe", "Zr", "Zr"], "cartesian_positions_angstrom": [[-3.102, 7.708, -14.181], [-0.818, 0.804, -14.192], [-2.37, 5.418, -14.158], [-1.586, 3.097, -14.144], [-0.404, 7.353, -13.246], [1.058, 2.688, -13.239], [1.547, 5.38, -12.496], [-5.457, 3.148, -12.372], [-0.758, 4.618, -12.417], [-3.079, 3.912, -12.229], [-2.746, 6.495, -11.315], [-1.282, 1.668, -10.965], [-3.995, 2.24, -10.755], [-0.159, 6.267, -10.725], [-4.642, 4.577, -10.47], [1.334, 4.692, -10.329], [-1.555, 4.412, -10.243], [-4.6, 6.171, -9.359], [-1.58, 6.063, -9.279], [1.486, 6.176, -9.243], [-4.563, 3.147, -9.221], [-1.516, 3.002, -9.14], [3.067, 6.149, -8.239], [-3.071, 6.16, -8.188], [-0.007, 6.162, -8.147], [0.015, 3.043, -8.156], [-3.058, 3.076, -8.121], [-3.08, 7.693, -7.105], [0.014, 1.505, -7.086], [0.011, 4.603, -7.077], [-3.073, 4.633, -7.062], [-0.025, 7.688, -7.056], [1.547, 4.609, -6.0], [-1.536, 1.524, -5.996], [-1.553, 7.7, -5.983], [-1.534, 4.613, -5.989], [-4.616, 4.612, -5.994], [-4.621, 3.083, -4.892], [1.538, 3.071, -4.897], [1.543, 6.143, -4.901], [-1.541, 3.068, -4.902], [-1.539, 6.153, -4.897], [0.0, 6.157, -3.81], [-3.079, 3.079, -3.81], [-3.079, 6.157, -3.81], [0.0, 0.0, -3.81], [0.0, 3.079, -3.81], [-3.079, 1.539, -2.721], [-3.079, 4.618, -2.721], [-3.079, 7.696, -2.721], [0.0, 1.539, -2.721], [0.0, 4.618, -2.721], [1.539, 4.618, -1.633], [-1.539, 1.539, -1.633], [-1.539, 4.618, -1.633], [-1.539, 7.696, -1.633], [-4.618, 4.618, -1.633], [1.539, 6.157, -0.544], [-1.539, 3.079, -0.544], [-1.539, 6.157, -0.544], [-4.618, 3.079, -0.544], [1.539, 3.079, -0.544], [-3.079, 6.157, 0.544], [0.0, 0.0, 0.544], [0.0, 3.079, 0.544], [0.0, 6.157, 0.544], [-3.079, 3.079, 0.544], [-3.079, 7.696, 1.633], [0.0, 1.539, 1.633], [0.0, 4.618, 1.633], [-3.079, 1.539, 1.633], [-3.079, 4.618, 1.633], [-1.539, 4.618, 2.721], [-1.539, 7.696, 2.721], [-4.618, 4.618, 2.721], [1.539, 4.618, 2.721], [-1.539, 1.539, 2.721], [-1.539, 6.157, 3.81], [-4.618, 3.079, 3.81], [1.539, 3.079, 3.81], [1.539, 6.157, 3.81], [-1.539, 3.079, 3.81], [0.008, 3.079, 4.898], [0.003, 6.166, 4.904], [-3.079, 3.082, 4.902], [-3.081, 6.15, 4.904], [-0.008, 0.0, 4.898], [-3.083, 7.69, 5.986], [-0.002, 4.624, 5.985], [-0.006, 1.539, 5.986], [-3.072, 1.551, 6.006], [-3.092, 4.61, 6.01], [-1.552, 7.739, 7.063], [-1.532, 4.585, 7.064], [1.536, 4.625, 7.069], [-4.642, 4.581, 7.104], [-1.525, 1.587, 7.104], [-1.542, 6.162, 8.084], [1.44, 3.084, 8.159], [1.634, 6.165, 8.161], [-4.627, 3.074, 8.215], [-1.535, 3.094, 8.215], [-3.25, 5.77, 9.189], [0.167, 6.554, 9.189], [-0.104, 2.79, 9.384], [0.1, 0.301, 9.385], [-1.237, 4.832, 9.609], [-1.846, 7.494, 9.609], [-3.08, 3.083, 10.039], [1.537, 4.624, 10.394], [-4.979, 4.992, 11.305], [-1.182, 1.176, 11.305], [-2.699, 5.767, 11.43], [-0.384, 6.559, 11.431], [-0.805, 3.817, 12.186], [-2.277, 8.51, 12.184], [-3.47, 4.229, 13.149], [-2.69, 1.938, 13.148], [-4.242, 6.554, 13.146], [1.159, 5.769, 13.145], [-0.003, 1.544, 14.047], [-1.543, 6.162, 14.034], [-1.921, 3.468, 14.953], [-3.458, 8.086, 14.952], [0.374, 4.234, 14.955], [-4.239, 2.7, 14.951], [-3.847, 5.396, 15.876], [0.762, 6.927, 15.868], [-0.389, 2.696, 16.781], [-1.926, 7.315, 16.784], [-1.152, 5.008, 16.788], [-5.778, 3.467, 16.777], [1.534, 4.622, 17.703], [-3.078, 3.085, 17.695], [-0.389, 6.542, 18.613], [-5.015, 5.011, 18.605], [-1.15, 1.161, 18.608], [-2.692, 5.779, 18.616], [-2.319, 8.467, 19.51], [-0.768, 3.855, 19.537]]}}], "notes_on_the_results": {"notes": ["the search could add or remove atoms at the chemical potentials given, as if from a reservoir, and the interface energy includes what that gained; had the two crystals been their only source, with pure elements left over, the same cells would give 2.15 J/m², or less if those elements reacted in turn", "the learned potential has this contact's own cell up to 4% from r²SCAN's, so its choice of cells is less sure", "the learned potential has no spin; in r²SCAN the moments were started parallel, and some may have turned over; no other start was tried, though another order may lie lower, and the real crystal may be antiferromagnetic or nonmagnetic"]}, "run_times": ["structure search with the learned potential PET-MAD (140 atoms): 760 s on 16 vCPUs (Intel Xeon).", "r²SCAN relaxation in our DFT code (140 atoms): 573 s on 16 vCPUs (Intel Xeon).", "r²SCAN single point in our DFT code (140 atoms): 2,398 s on 16 vCPUs (Intel Xeon).", "r²SCAN relaxation of the bulk contact, strained and unstrained, in our DFT code (6 atoms): 138 s on 4 vCPUs (AMD EPYC)."]}